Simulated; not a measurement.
{"formula": "Ti5B2Sb", "space_group": "I4/mcm", "property": "plasma frequency and Fermi velocity", "method": {"name": "r²SCAN", "program": "The DFT code and BoltzTraP2 26.3.1", "known_error": "In our tests on 28 metals, its plasma frequencies missed the measured ones by 13% in the median and were mostly too high, most of all in the magnets Fe and FeSn, at 1.7 and 2.6 times the measured."}, "notes": ["BoltzTraP2 interpolated the bands from 4641 irreducible k-points. The sums over the Fermi surface are at 300 K, without spin–orbit coupling. The plasma frequency is Drude's, unscreened. All electrons are taken to have one mean free path λ, which isn't calculated. Correlations that make electrons heavier are left out.", "These are the figures of the magnetic order that is given, and can change much with that order.", "The remaining notes are on the crystal's structure and ground state.", "r²SCAN can give a metal moments that are too large, or that the real one lacks, and can choose the wrong order."], "structure": {"cell": {"a": 6.197, "c": 12.165}, "sites": [["Ti", "4c", 0, 0, 0], ["Ti", "16l", 0.1717, 0.6717, 0.1241], ["B", "8h", 0.3889, 0.8889, 0], ["Sb", "4a", 0, 0, 0.25]], "relaxed_in": "r²SCAN", "starting_structure": "a calculated one from the Alexandria database"}, "values": {"plasma_frequency_eV": 2.22, "rms_fermi_velocity_1e5_m_per_s": 1.8, "resistivity_times_mean_free_path_1e-16_ohm_m2": 20.6, "lowest_plasma_frequency_eV": 2.14, "highest_plasma_frequency_eV": 2.27, "resistivity_times_mean_free_path_along_best_axis_1e-16_ohm_m2": 20.2, "resistivity_times_mean_free_path_along_worst_axis_1e-16_ohm_m2": 20.9, "spin_polarisation_of_current_percent": 23}, "ground_state": {"method": "r²SCAN", "program": "dft", "energy_above_hull_meV_per_atom": 72, "magnetic_order": "ferromagnetic"}, "notes_on_the_results": {"notes": ["The plasma frequency is 2.27 eV in the ab plane and 2.14 along c, with a root mean square of 2.22.", "The resistivity times λ is 20.9 × 10⁻¹⁶ Ω m² in the ab plane and 20.2 along c, with a harmonic mean of 20.6.", "The mean plasma frequency is 1.74 eV for the majority spin and 1.38 eV for the minority spin, which add in squares. In these sums the two spins have 0.21 and 0.64 states per eV and atom, with root-mean-square velocities of 2.86 and 1.29 × 10⁵ m/s. With one relaxation time, the current's spin polarisation is 23%, in favour of the majority spin."]}, "run_times": {"this_property": ["r²SCAN single point with band energies, 17 runs (16 atoms, 8×8×8 k-mesh, spin-polarised): from 52 s (bands at 89 k-points) to 3.2 min (bands at 663 k-points) on 16 vCPUs, summing to 29 min.", "BoltzTraP2, band interpolation and Boltzmann transport, 4 runs (16 atoms): from 7 s (19 bands, 46 irreducible k-points) to 24 s (20 bands, 1,590 irreducible k-points) on 4 vCPUs (AMD EPYC), summing to 45 s.", "BoltzTraP2, band interpolation and Boltzmann transport (16 atoms, 20 bands, 4,641 irreducible k-points): 3.4 min on 32 vCPUs (Intel Xeon).", "Together these used 9.6 vCPU-hours."]}}